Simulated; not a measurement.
{"series": "Cr in place of Si at the dislocations of 3C-SiC", "what_changes": "the dislocation", "about": "These values are gathered from the members' own records, and the series may have further members that aren't given here. A pair of members is compared in the methods that have both. The methods disagree on it if two put it in opposite orders, each by more than any stated margin, and it's otherwise too close to tell if one is within that margin. Signs are counted likewise. A percentage is null where the mean size is within the margin. Agreement between methods doesn't show that they're right.", "quantities": [{"quantity": "the binding energy at the best place found, with the Fermi level at mid-gap unless a note says otherwise, in eV (positive for attraction)", "methods_and_checks": ["Plane-wave PAW DFT, on periodic arrays of dislocations 1 to 4 nm apart. r²SCAN relaxed the structures, and the other methods are single points. This kind of calculation missed its small check against measurements. In Si, r²SCAN binds neutral O 44% and neutral B 90% more strongly than measured, and neutral Au 53% more weakly, though measurements average over sites. A weaker check of sites, mostly against images of nitride alloys, passed with 9 of 10: in eight cases in GaN, AlN and diamond (four from one experiment) r²SCAN puts the solute on the observed side of the core, as its size alone would, and in GaN it picks the dislocation that gathers more Al, but not the one that gathers more Mg. Binding energies in other hosts, and the charge levels, are unchecked."], "members": [{"member": "90° Shockley partial (C core; double period)", "r²SCAN": 0.69, "HSE06": 0.69, "dielectric-dependent r²SCAN hybrid": 0.7}, {"member": "90° Shockley partial (Si core; double period)", "note": "Its charge is +1 at the core and 0 in the perfect crystal.", "r²SCAN": 0.92, "HSE06": 1.19, "dielectric-dependent r²SCAN hybrid": 1.12}, {"member": "30° Shockley partial (C core)", "r²SCAN": 0.48, "HSE06": 0.49, "dielectric-dependent r²SCAN hybrid": 0.48}, {"member": "30° Shockley partial (Si core)", "note": "Its charge is +1 at the core and 0 in the perfect crystal.", "r²SCAN": 0.07, "HSE06": 0.45, "dielectric-dependent r²SCAN hybrid": 0.33}, {"member": "Lomer edge dislocation (C core)", "note": "Its record lists doubts.", "r²SCAN": 0.69, "HSE06": 0.7, "dielectric-dependent r²SCAN hybrid": 0.73}, {"member": "Lomer edge dislocation (Si core)", "note": "Its record lists doubts.", "r²SCAN": 0.72, "HSE06": 0.74, "dielectric-dependent r²SCAN hybrid": 0.75}, {"member": "perfect screw dislocation (glide set)", "r²SCAN": 0.8, "HSE06": 0.78, "dielectric-dependent r²SCAN hybrid": 0.79}], "agreement": {"margin": 0.03, "all methods": {"on_each_member's_sign": {"agree": 7, "disagree": 0}, "on_each_pair's_order": {"agree": 18, "disagree": 0, "too_close_to_tell": 3}}, "HSE06 against r²SCAN": {"on_each_member's_sign": {"agree": 7, "disagree": 0}, "on_each_pair's_order": {"agree": 18, "disagree": 0, "too_close_to_tell": 3}, "mean_difference": 0.0957, "mean_absolute_difference_as_percent_of_the_mean_size": 16.2, "mean_absolute_difference_in_changes_between_members_as_percent_of_their_mean_size": 54.3}, "dielectric-dependent r²SCAN hybrid against r²SCAN": {"on_each_member's_sign": {"agree": 7, "disagree": 0}, "on_each_pair's_order": {"agree": 18, "disagree": 0, "too_close_to_tell": 3}, "mean_difference": 0.0757, "mean_absolute_difference_as_percent_of_the_mean_size": 12.6, "mean_absolute_difference_in_changes_between_members_as_percent_of_their_mean_size": 38.5}}}]}